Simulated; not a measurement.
{"material": "amorphous Hf₀.₆Ti₀.₄O₂ on 4H-SiC", "family": "amorphous insulators on GaN and silicon carbide", "design": {"channel": "4H-SiC", "host": "Hf", "guest": "Ti", "share": 0.4, "nitrogen": 0}, "what": "one periodic stack of partly crystallised Hf₀.₆Ti₀.₄O₂ and 4H-SiC(0001), with two interfaces", "formula": "Hf18Ti12C120H24O72Si120", "method": "Quenched from the melt with the learned potential PET-MAD, and partly relaxed in r²SCAN with the channel's inner planes held. The barriers use this stack's line-up, HSE06 edges for the channel, and dielectric-dependent PBE0 edges for the vibrating glass. The channel is two mirrored halves, whose backs are capped with hydrogen and face each other across a gap.", "check_against_measurements": {"summary": "Barriers for holes were compared with 18 photoemission values from three groups, mostly of simple oxides on GaN. A change of insulator within one group's values was 0.63 eV off, against 1.03 eV for predicting no change, but among the metal oxides alone it was hardly better than predicting no change. Barriers for electrons failed the same check (1.6 eV off, no better than no change), and oxynitrides, the interface's own dipole and the other properties are unchecked.", "properties": {"barrier for holes": {"bar": "missed, with an error in a change of 0.63 eV, where 0.5 was allowed and predicting no change gives 1.03", "least_change_taken_as_resolved": "0.65 eV"}}, "failed": {"barrier for electrons": "an error in a change of 1.63 eV, against a bar of 0.50 and 1.60 for predicting no change"}}, "known_limit": "Against 12 measured cases on GaN and SiC, ten of this method's conduction edges were within about 0.8 eV, as often high as low. MgO's was about 3 eV too low, and that of an oxide of Al and Ti 1.5 eV too high. So a change in the barrier for electrons between insulators was no better than predicting none.", "caveats": ["By our own rule, a cell is partly crystallised if its cations' strongest Bragg peak is over half a perfect crystal's. Glassy ones have 0.15 to 0.4 of it, and some lie between.", "The hybrid's gaps of these glasses can miss those of real films by about 2 eV either way. Silica's is 9.9 eV against a measured 8.9 (Afanas'ev and Stesmans, 2000), and MgO's barriers on GaN are 2.3 eV for holes and 0.1 for electrons, against a measured 1.2 and 2.8 (Supardan and colleagues, 2019)."], "against_photoemission": "This very pair wasn't compared. In the check's HfO₂ on 4H-SiC, the insulator's conduction edge over the channel's valence edge is 0.23 eV above one group's measured value, and the barrier for holes is 0.57 eV above one group's measured value. This design may miss by another amount.", "quench_ps": 13.8, "partly_crystallised": true, "strongest_bragg_peak_of_the_cations": 0.57, "barriers_ev": {"electrons": 0.371, "holes": 1.824}, "r2scan_gap_at_one_k_point_ev": 1.591, "largest_force_left_ev_angstrom": 0.052, "structure_from_learned_potential": {"lattice_angstrom": [[9.228, 5.328, 0.0], [-9.228, 5.328, 0.0], [0.0, 0.0, 43.12]], "sites_fractional": [["Si", 0.0029, 0.5066, 0.6362], ["Si", 0.1609, 0.8352, 0.6342], ["Si", 0.999, 0.0004, 0.637], ["Si", 0.165, 0.3348, 0.6357], ["Si", 0.3328, 0.6767, 0.6364], ["Si", 0.3314, 0.1691, 0.6347], ["Si", 0.5007, 0.4997, 0.6332], ["Si", 0.6604, 0.8316, 0.6352], ["Si", 0.5032, 0.0054, 0.6344], ["Si", 0.6615, 0.3331, 0.6353], ["Si", 0.83, 0.674, 0.6375], ["Si", 0.8339, 0.1743, 0.6353], ["C", 0.166, 0.6705, 0.6205], ["C", 0.3326, 0.0014, 0.6215], ["C", 0.1636, 0.1675, 0.6212], ["C", 0.3328, 0.5052, 0.6225], ["C", 0.4989, 0.8371, 0.6203], ["C", 0.4982, 0.3331, 0.6193], ["C", 0.6654, 0.6691, 0.6202], ["C", 0.8311, 0.0023, 0.6231], ["C", 0.6676, 0.1711, 0.6201], ["C", 0.8318, 0.504, 0.6235], ["C", 0.9956, 0.8353, 0.6205], ["C", 0.0005, 0.3384, 0.6207], ["Si", 0.1666, 0.667, 0.5771], ["Si", 0.3332, 0.0001, 0.5772], ["Si", 0.1657, 0.1665, 0.5774], ["Si", 0.3329, 0.5012, 0.5777], ["Si", 0.4997, 0.8337, 0.5769], ["Si", 0.4998, 0.3331, 0.5764], ["Si", 0.667, 0.6673, 0.5769], ["Si", 0.8331, 0.0004, 0.5779], ["Si", 0.667, 0.1675, 0.5768], ["Si", 0.8331, 0.501, 0.5781], ["Si", 0.9987, 0.8335, 0.5771], ["Si", 0.0, 0.3343, 0.5771], ["C", 0.1667, 0.5, 0.5627], ["C", 0.3333, 0.8333, 0.5627], ["C", 0.1667, 1.0, 0.5627], ["C", 0.3333, 0.3333, 0.5627], ["C", 0.5, 0.6667, 0.5627], ["C", 0.5, 0.1667, 0.5627], ["C", 0.6667, 0.5, 0.5627], ["C", 0.8333, 0.8333, 0.5627], ["C", 0.6667, 1.0, 0.5627], ["C", 0.8333, 0.3333, 0.5627], ["C", 0.0, 0.6667, 0.5627], ["C", 0.0, 0.1667, 0.5627], ["Si", 0.1667, 0.5, 0.5187], ["Si", 0.3333, 0.8333, 0.5187], ["Si", 0.1667, 1.0, 0.5187], ["Si", 0.3333, 0.3333, 0.5187], ["Si", 0.5, 0.6667, 0.5187], ["Si", 0.5, 0.1667, 0.5187], ["Si", 0.6667, 0.5, 0.5187], ["Si", 0.8333, 0.8333, 0.5187], ["Si", 0.6667, 1.0, 0.5187], ["Si", 0.8333, 0.3333, 0.5187], ["Si", 0.0, 0.6667, 0.5187], ["Si", 0.0, 0.1667, 0.5187], ["C", 0.1667, 0.6667, 0.5041], ["C", 0.3333, 0.0, 0.5041], ["C", 0.1667, 0.1667, 0.5041], ["C", 0.3333, 0.5, 0.5041], ["C", 0.5, 0.8333, 0.5041], ["C", 0.5, 0.3333, 0.5041], ["C", 0.6667, 0.6667, 0.5041], ["C", 0.8333, 0.0, 0.5041], ["C", 0.6667, 0.1667, 0.5041], ["C", 0.8333, 0.5, 0.5041], ["C", 0.0, 0.8333, 0.5041], ["C", 0.0, 0.3333, 0.5041], ["Si", 0.1667, 0.6667, 0.4603], ["Si", 0.3333, 0.0, 0.4603], ["Si", 0.1667, 0.1667, 0.4603], ["Si", 0.3333, 0.5, 0.4603], ["Si", 0.5, 0.8333, 0.4603], ["Si", 0.5, 0.3333, 0.4603], ["Si", 0.6667, 0.6667, 0.4603], ["Si", 0.8333, 0.0, 0.4603], ["Si", 0.6667, 0.1667, 0.4603], ["Si", 0.8333, 0.5, 0.4603], ["Si", 0.0, 0.8333, 0.4603], ["Si", 0.0, 0.3333, 0.4603], ["C", 1.0, 0.5, 0.4459], ["C", 0.1667, 0.8333, 0.4459], ["C", 0.0, 0.0, 0.4459], ["C", 0.1667, 0.3333, 0.4459], ["C", 0.3333, 0.6667, 0.4459], ["C", 0.3333, 0.1667, 0.4459], ["C", 0.5, 0.5, 0.4459], ["C", 0.6667, 0.8333, 0.4459], ["C", 0.5, 1.0, 0.4459], ["C", 0.6667, 0.3333, 0.4459], ["C", 0.8333, 0.6667, 0.4459], ["C", 0.8333, 0.1667, 0.4459], ["Si", 1.0, 0.5, 0.402], ["Si", 0.1667, 0.8333, 0.402], ["Si", 0.0, 0.0, 0.402], ["Si", 0.1667, 0.3333, 0.402], ["Si", 0.3333, 0.6667, 0.402], ["Si", 0.3333, 0.1667, 0.402], ["Si", 0.5, 0.5, 0.402], ["Si", 0.6667, 0.8333, 0.402], ["Si", 0.5, 1.0, 0.402], ["Si", 0.6667, 0.3333, 0.402], ["Si", 0.8333, 0.6667, 0.402], ["Si", 0.8333, 0.1667, 0.402], ["C", 0.1667, 0.6667, 0.3873], ["C", 0.3333, 0.0, 0.3873], ["C", 0.1667, 0.1667, 0.3873], ["C", 0.3333, 0.5, 0.3873], ["C", 0.5, 0.8333, 0.3873], ["C", 0.5, 0.3333, 0.3873], ["C", 0.6667, 0.6667, 0.3873], ["C", 0.8333, 0.0, 0.3873], ["C", 0.6667, 0.1667, 0.3873], ["C", 0.8333, 0.5, 0.3873], ["C", 0.0, 0.8333, 0.3873], ["C", 0.0, 0.3333, 0.3873], ["H", 0.1667, 0.6667, 0.3625], ["H", 0.3333, 0.0, 0.3625], ["H", 0.1667, 0.1667, 0.3625], ["H", 0.3333, 0.5, 0.3625], ["H", 0.5, 0.8333, 0.3625], ["H", 0.5, 0.3333, 0.3625], ["H", 0.6667, 0.6667, 0.3625], ["H", 0.8333, 0.0, 0.3625], ["H", 0.6667, 0.1667, 0.3625], ["H", 0.8333, 0.5, 0.3625], ["H", 0.0, 0.8333, 0.3625], ["H", 0.0, 0.3333, 0.3625], ["Si", 0.0013, 0.4991, 0.0016], ["Si", 0.1728, 0.8383, 0.0005], ["Si", 0.0014, 0.0011, 0.9996], ["Si", 0.1698, 0.3311, 0.0003], ["Si", 0.3382, 0.6624, 1.0], ["Si", 0.3347, 0.1671, 0.9994], ["Si", 0.5041, 0.5011, 0.9993], ["Si", 0.6722, 0.8345, 0.9986], ["Si", 0.503, 0.0042, 0.9982], ["Si", 0.6703, 0.3316, 0.0002], ["Si", 0.8382, 0.6669, 0.9991], ["Si", 0.8333, 0.1633, 0.9995], ["C", 0.1717, 0.6683, 0.014], ["C", 0.3374, 0.0022, 0.0146], ["C", 0.1686, 0.1658, 0.0147], ["C", 0.3363, 0.4986, 0.015], ["C", 0.5023, 0.8339, 0.0124], ["C", 0.5029, 0.3337, 0.0137], ["C", 0.6708, 0.6672, 0.0137], ["C", 0.8353, 0.9999, 0.015], ["C", 0.6688, 0.1651, 0.0149], ["C", 0.8353, 0.5001, 0.0148], ["C", 0.0039, 0.8343, 0.0139], ["C", 0.0013, 0.3313, 0.0139], ["Si", 0.1679, 0.6673, 0.0584], ["Si", 0.3342, 0.0005, 0.0583], ["Si", 0.1669, 0.1664, 0.0583], ["Si", 0.3339, 0.4999, 0.0586], ["Si", 0.5005, 0.8337, 0.0575], ["Si", 0.5004, 0.3334, 0.0579], ["Si", 0.6675, 0.6668, 0.0578], ["Si", 0.8335, 0.0001, 0.0583], ["Si", 0.6668, 0.1659, 0.0584], ["Si", 0.8332, 0.5, 0.0585], ["Si", 0.0006, 0.8337, 0.0581], ["Si", 0.9998, 0.3324, 0.0582], ["C", 0.1667, 0.5, 0.0729], ["C", 0.3333, 0.8333, 0.0729], ["C", 0.1667, 1.0, 0.0729], ["C", 0.3333, 0.3333, 0.0729], ["C", 0.5, 0.6667, 0.0729], ["C", 0.5, 0.1667, 0.0729], ["C", 0.6667, 0.5, 0.0729], ["C", 0.8333, 0.8333, 0.0729], ["C", 0.6667, 1.0, 0.0729], ["C", 0.8333, 0.3333, 0.0729], ["C", 0.0, 0.6667, 0.0729], ["C", 0.0, 0.1667, 0.0729], ["Si", 0.1667, 0.5, 0.1168], ["Si", 0.3333, 0.8333, 0.1168], ["Si", 0.1667, 1.0, 0.1168], ["Si", 0.3333, 0.3333, 0.1168], ["Si", 0.5, 0.6667, 0.1168], ["Si", 0.5, 0.1667, 0.1168], ["Si", 0.6667, 0.5, 0.1168], ["Si", 0.8333, 0.8333, 0.1168], ["Si", 0.6667, 1.0, 0.1168], ["Si", 0.8333, 0.3333, 0.1168], ["Si", 0.0, 0.6667, 0.1168], ["Si", 0.0, 0.1667, 0.1168], ["C", 0.1667, 0.6667, 0.1314], ["C", 0.3333, 0.0, 0.1314], ["C", 0.1667, 0.1667, 0.1314], ["C", 0.3333, 0.5, 0.1314], ["C", 0.5, 0.8333, 0.1314], ["C", 0.5, 0.3333, 0.1314], ["C", 0.6667, 0.6667, 0.1314], ["C", 0.8333, 0.0, 0.1314], ["C", 0.6667, 0.1667, 0.1314], ["C", 0.8333, 0.5, 0.1314], ["C", 0.0, 0.8333, 0.1314], ["C", 0.0, 0.3333, 0.1314], ["Si", 0.1667, 0.6667, 0.1752], ["Si", 0.3333, 0.0, 0.1752], ["Si", 0.1667, 0.1667, 0.1752], ["Si", 0.3333, 0.5, 0.1752], ["Si", 0.5, 0.8333, 0.1752], ["Si", 0.5, 0.3333, 0.1752], ["Si", 0.6667, 0.6667, 0.1752], ["Si", 0.8333, 0.0, 0.1752], ["Si", 0.6667, 0.1667, 0.1752], ["Si", 0.8333, 0.5, 0.1752], ["Si", 0.0, 0.8333, 0.1752], ["Si", 0.0, 0.3333, 0.1752], ["C", 1.0, 0.5, 0.1896], ["C", 0.1667, 0.8333, 0.1896], ["C", 0.0, 0.0, 0.1896], ["C", 0.1667, 0.3333, 0.1896], ["C", 0.3333, 0.6667, 0.1896], ["C", 0.3333, 0.1667, 0.1896], ["C", 0.5, 0.5, 0.1896], ["C", 0.6667, 0.8333, 0.1896], ["C", 0.5, 1.0, 0.1896], ["C", 0.6667, 0.3333, 0.1896], ["C", 0.8333, 0.6667, 0.1896], ["C", 0.8333, 0.1667, 0.1896], ["Si", 1.0, 0.5, 0.2336], ["Si", 0.1667, 0.8333, 0.2336], ["Si", 0.0, 0.0, 0.2336], ["Si", 0.1667, 0.3333, 0.2336], ["Si", 0.3333, 0.6667, 0.2336], ["Si", 0.3333, 0.1667, 0.2336], ["Si", 0.5, 0.5, 0.2336], ["Si", 0.6667, 0.8333, 0.2336], ["Si", 0.5, 1.0, 0.2336], ["Si", 0.6667, 0.3333, 0.2336], ["Si", 0.8333, 0.6667, 0.2336], ["Si", 0.8333, 0.1667, 0.2336], ["C", 0.1667, 0.6667, 0.2482], ["C", 0.3333, 0.0, 0.2482], ["C", 0.1667, 0.1667, 0.2482], ["C", 0.3333, 0.5, 0.2482], ["C", 0.5, 0.8333, 0.2482], ["C", 0.5, 0.3333, 0.2482], ["C", 0.6667, 0.6667, 0.2482], ["C", 0.8333, 0.0, 0.2482], ["C", 0.6667, 0.1667, 0.2482], ["C", 0.8333, 0.5, 0.2482], ["C", 0.0, 0.8333, 0.2482], ["C", 0.0, 0.3333, 0.2482], ["H", 0.1667, 0.6667, 0.273], ["H", 0.3333, 0.0, 0.273], ["H", 0.1667, 0.1667, 0.273], ["H", 0.3333, 0.5, 0.273], ["H", 0.5, 0.8333, 0.273], ["H", 0.5, 0.3333, 0.273], ["H", 0.6667, 0.6667, 0.273], ["H", 0.8333, 0.0, 0.273], ["H", 0.6667, 0.1667, 0.273], ["H", 0.8333, 0.5, 0.273], ["H", 0.0, 0.8333, 0.273], ["H", 0.0, 0.3333, 0.273], ["O", 0.0271, 0.5207, 0.6743], ["O", 0.8253, 0.3417, 0.7218], ["O", 0.3581, 0.8572, 0.9083], ["Ti", 0.5284, 0.9085, 0.8849], ["Ti", 0.3284, 0.0383, 0.7504], ["Hf", 0.0172, 0.3472, 0.7019], ["O", 0.1258, 0.0807, 0.844], ["O", 0.5233, 0.7358, 0.7295], ["O", 0.8126, 0.8652, 0.8433], ["O", 0.5131, 0.1667, 0.7257], ["O", 0.2262, 0.0747, 0.7847], ["O", 0.0316, 0.4435, 0.8], ["O", 0.8374, 0.3309, 0.911], ["O", 0.7974, 0.3998, 0.8518], ["O", 0.4175, 0.4794, 0.7223], ["O", 0.1543, 0.3949, 0.901], ["Ti", 0.9884, 0.8748, 0.7086], ["Hf", 0.9941, 0.4147, 0.8801], ["O", 0.0125, 0.5121, 0.9636], ["O", 0.3224, 0.639, 0.9604], ["O", 0.7916, 0.4687, 0.7806], ["Hf", 0.9858, 0.9026, 0.8721], ["O", 0.8503, 0.6676, 0.9614], ["Hf", 0.8357, 0.0696, 0.8266], ["O", 0.6716, 0.485, 0.9096], ["Hf", 0.4875, 0.8716, 0.806], ["Ti", 0.5078, 0.862, 0.7022], ["O", 0.0201, 0.0122, 0.7372], ["Hf", 0.1697, 0.7198, 0.7059], ["O", 0.1117, 0.6079, 0.9086], ["Ti", 0.6652, 0.1831, 0.7016], ["O", 0.3361, 0.1804, 0.672], ["O", 0.3544, 0.3203, 0.9013], ["O", 0.1801, 0.3298, 0.9625], ["Hf", 0.4555, 0.316, 0.7047], ["O", 0.34, 0.689, 0.7798], ["Ti", 0.8168, 0.6522, 0.9197], ["O", 0.6762, 0.9248, 0.7851], ["O", 0.963, 0.2416, 0.8543], ["Ti", 0.8182, 0.4965, 0.7399], ["O", 0.6072, 0.5419, 0.8538], ["O", 0.7607, 0.1903, 0.8051], ["Hf", 0.1786, 0.2488, 0.8733], ["O", 0.7967, 0.8093, 0.7282], ["O", 0.5165, 0.4899, 0.6706], ["Hf", 0.2833, 0.0305, 0.8265], ["Hf", 0.2381, 0.5255, 0.8157], ["O", 0.63, 0.8067, 0.6731], ["O", 0.3679, 0.8577, 0.7255], ["Hf", 0.3492, 0.0378, 0.929], ["O", 0.3053, 0.2021, 0.7366], ["O", 0.6823, 0.3224, 0.9627], ["O", 0.5309, 0.0166, 0.6727], ["O", 0.6585, 0.4869, 0.7234], ["Hf", 0.1854, 0.7723, 0.875], ["O", 0.9885, 0.2189, 0.7375], ["O", 0.9991, 0.0744, 0.8973], ["O", 0.1733, 0.5367, 0.725], ["O", 0.5204, 0.7357, 0.8875], ["O", 0.2587, 0.3816, 0.838], ["O", 0.1528, 0.3297, 0.6734], ["O", 0.1747, 0.9078, 0.7276], ["O", 0.8382, 0.2015, 0.6735], ["Ti", 0.3383, 0.5693, 0.7462], ["Hf", 0.5994, 0.3588, 0.8715], ["O", 0.9693, 0.6634, 0.7251], ["O", 0.1898, 0.8406, 0.9612], ["O", 0.6836, 0.0253, 0.9092], ["Hf", 0.8403, 0.9884, 0.9327], ["O", 0.4933, 0.5021, 0.9616], ["O", 0.2582, 0.414, 0.7742], ["O", 0.3371, 0.7139, 0.6744], ["Hf", 0.8207, 0.9967, 0.7498], ["Hf", 0.3286, 0.4428, 0.9326], ["O", 0.6291, 0.9574, 0.8454], ["O", 0.8222, 0.1514, 0.9609], ["O", 0.3707, 0.8936, 0.8468], ["O", 0.6797, 0.027, 0.7208], ["O", 0.1486, 0.5858, 0.8516], ["Ti", 0.1692, 0.6628, 0.9467], ["O", 0.8189, 0.695, 0.6751], ["O", 0.6846, 0.8429, 0.9613], ["O", 0.3978, 0.9871, 0.7872], ["Ti", 0.6938, 0.2018, 0.934], ["O", 0.9997, 0.9889, 0.675], ["O", 0.9916, 0.0037, 0.9623], ["Ti", 0.6146, 0.7108, 0.8533], ["O", 0.3271, 0.1565, 0.9617], ["O", 0.1401, 0.8268, 0.6717], ["Hf", 0.1457, 0.1959, 0.7648], ["O", 0.5037, 0.0254, 0.9603], ["O", 0.5357, 0.1751, 0.9058], ["Hf", 0.629, 0.6505, 0.704], ["O", 0.9615, 0.7072, 0.8897], ["O", 0.8004, 0.808, 0.9058], ["O", 0.1967, 0.9674, 0.8956], ["O", 0.4665, 0.6819, 0.8265], ["O", 0.6383, 0.3086, 0.6735], ["Ti", 0.8478, 0.3805, 0.8101], ["O", 0.1035, 0.8392, 0.8404], ["O", 0.9569, 0.085, 0.7894], ["O", 0.4413, 0.2094, 0.8452]]}, "structure_after_r2scan": {"lattice_angstrom": [[9.228, 5.328, 0.0], [-9.228, 5.328, 0.0], [0.0, 0.0, 43.12]], "sites_fractional": [["Si", 0.0024, 0.5048, 0.6365], ["Si", 0.1601, 0.8335, 0.6346], ["Si", 0.9987, 0.9992, 0.6368], ["Si", 0.1646, 0.3333, 0.636], ["Si", 0.3323, 0.675, 0.6364], ["Si", 0.3306, 0.1677, 0.635], ["Si", 0.4999, 0.4981, 0.6336], ["Si", 0.6599, 0.8299, 0.6354], ["Si", 0.5028, 0.0036, 0.6345], ["Si", 0.6607, 0.3313, 0.6355], ["Si", 0.83, 0.6724, 0.6376], ["Si", 0.8332, 0.1726, 0.6354], ["C", 0.1654, 0.6693, 0.6207], ["C", 0.3321, 0.0001, 0.6219], ["C", 0.1635, 0.1666, 0.6212], ["C", 0.3324, 0.5038, 0.6227], ["C", 0.4987, 0.8357, 0.6204], ["C", 0.4975, 0.3319, 0.6196], ["C", 0.6648, 0.6675, 0.6205], ["C", 0.8305, 0.0009, 0.6232], ["C", 0.667, 0.1696, 0.6202], ["C", 0.8314, 0.5024, 0.6238], ["C", 0.9957, 0.8341, 0.6206], ["C", 0.0001, 0.3369, 0.621], ["Si", 0.1665, 0.6668, 0.5772], ["Si", 0.3331, 0.9998, 0.5774], ["Si", 0.1657, 0.1663, 0.5774], ["Si", 0.3329, 0.5009, 0.5778], ["Si", 0.4995, 0.8334, 0.5769], ["Si", 0.4997, 0.3328, 0.5766], ["Si", 0.6669, 0.667, 0.577], ["Si", 0.8329, 0.0, 0.5779], ["Si", 0.6669, 0.1673, 0.5768], ["Si", 0.833, 0.5006, 0.5782], ["Si", 0.9987, 0.8332, 0.5772], ["Si", 1.0, 0.334, 0.5773], ["C", 0.1667, 0.5, 0.5627], ["C", 0.3333, 0.8333, 0.5627], ["C", 0.1667, 1.0, 0.5627], ["C", 0.3333, 0.3333, 0.5627], ["C", 0.5, 0.6667, 0.5627], ["C", 0.5, 0.1667, 0.5627], ["C", 0.6667, 0.5, 0.5627], ["C", 0.8333, 0.8333, 0.5627], ["C", 0.6667, 1.0, 0.5627], ["C", 0.8333, 0.3333, 0.5627], ["C", 0.0, 0.6667, 0.5627], ["C", 0.0, 0.1667, 0.5627], ["Si", 0.1667, 0.5, 0.5187], ["Si", 0.3333, 0.8333, 0.5187], ["Si", 0.1667, 1.0, 0.5187], ["Si", 0.3333, 0.3333, 0.5187], ["Si", 0.5, 0.6667, 0.5187], ["Si", 0.5, 0.1667, 0.5187], ["Si", 0.6667, 0.5, 0.5187], ["Si", 0.8333, 0.8333, 0.5187], ["Si", 0.6667, 1.0, 0.5187], ["Si", 0.8333, 0.3333, 0.5187], ["Si", 0.0, 0.6667, 0.5187], ["Si", 0.0, 0.1667, 0.5187], ["C", 0.1667, 0.6667, 0.5041], ["C", 0.3333, 0.0, 0.5041], ["C", 0.1667, 0.1667, 0.5041], ["C", 0.3333, 0.5, 0.5041], ["C", 0.5, 0.8333, 0.5041], ["C", 0.5, 0.3333, 0.5041], ["C", 0.6667, 0.6667, 0.5041], ["C", 0.8333, 0.0, 0.5041], ["C", 0.6667, 0.1667, 0.5041], ["C", 0.8333, 0.5, 0.5041], ["C", 0.0, 0.8333, 0.5041], ["C", 0.0, 0.3333, 0.5041], ["Si", 0.1667, 0.6667, 0.4603], ["Si", 0.3333, 0.0, 0.4603], ["Si", 0.1667, 0.1667, 0.4603], ["Si", 0.3333, 0.5, 0.4603], ["Si", 0.5, 0.8333, 0.4603], ["Si", 0.5, 0.3333, 0.4603], ["Si", 0.6667, 0.6667, 0.4603], ["Si", 0.8333, 0.0, 0.4603], ["Si", 0.6667, 0.1667, 0.4603], ["Si", 0.8333, 0.5, 0.4603], ["Si", 0.0, 0.8333, 0.4603], ["Si", 0.0, 0.3333, 0.4603], ["C", 1.0, 0.5, 0.4459], ["C", 0.1667, 0.8333, 0.4459], ["C", 0.0, 0.0, 0.4459], ["C", 0.1667, 0.3333, 0.4459], ["C", 0.3333, 0.6667, 0.4459], ["C", 0.3333, 0.1667, 0.4459], ["C", 0.5, 0.5, 0.4459], ["C", 0.6667, 0.8333, 0.4459], ["C", 0.5, 1.0, 0.4459], ["C", 0.6667, 0.3333, 0.4459], ["C", 0.8333, 0.6667, 0.4459], ["C", 0.8333, 0.1667, 0.4459], ["Si", 1.0, 0.5, 0.402], ["Si", 0.1667, 0.8333, 0.402], ["Si", 0.0, 0.0, 0.402], ["Si", 0.1667, 0.3333, 0.402], ["Si", 0.3333, 0.6667, 0.402], ["Si", 0.3333, 0.1667, 0.402], ["Si", 0.5, 0.5, 0.402], ["Si", 0.6667, 0.8333, 0.402], ["Si", 0.5, 1.0, 0.402], ["Si", 0.6667, 0.3333, 0.402], ["Si", 0.8333, 0.6667, 0.402], ["Si", 0.8333, 0.1667, 0.402], ["C", 0.1667, 0.6667, 0.3873], ["C", 0.3333, 0.0, 0.3873], ["C", 0.1667, 0.1667, 0.3873], ["C", 0.3333, 0.5, 0.3873], ["C", 0.5, 0.8333, 0.3873], ["C", 0.5, 0.3333, 0.3873], ["C", 0.6667, 0.6667, 0.3873], ["C", 0.8333, 0.0, 0.3873], ["C", 0.6667, 0.1667, 0.3873], ["C", 0.8333, 0.5, 0.3873], ["C", 0.0, 0.8333, 0.3873], ["C", 0.0, 0.3333, 0.3873], ["H", 0.1667, 0.6667, 0.3625], ["H", 0.3333, 0.0, 0.3625], ["H", 0.1667, 0.1667, 0.3625], ["H", 0.3333, 0.5, 0.3625], ["H", 0.5, 0.8333, 0.3625], ["H", 0.5, 0.3333, 0.3625], ["H", 0.6667, 0.6667, 0.3625], ["H", 0.8333, 0.0, 0.3625], ["H", 0.6667, 0.1667, 0.3625], ["H", 0.8333, 0.5, 0.3625], ["H", 0.0, 0.8333, 0.3625], ["H", 0.0, 0.3333, 0.3625], ["Si", 0.9995, 0.4974, 0.0017], ["Si", 0.1712, 0.836, 0.0006], ["Si", 0.0001, 0.9994, 1.0], ["Si", 0.1684, 0.3293, 0.0005], ["Si", 0.3364, 0.6601, 0.0002], ["Si", 0.3328, 0.1645, 0.9994], ["Si", 0.5019, 0.4984, 0.9995], ["Si", 0.6703, 0.8321, 0.9988], ["Si", 0.5014, 0.0021, 0.9985], ["Si", 0.6691, 0.3299, 0.0004], ["Si", 0.8359, 0.6646, 0.9994], ["Si", 0.8318, 0.1613, 0.9999], ["C", 0.1702, 0.6665, 0.0142], ["C", 0.3357, 0.0001, 0.0146], ["C", 0.1675, 0.1641, 0.0148], ["C", 0.3349, 0.4967, 0.0151], ["C", 0.5009, 0.8321, 0.0124], ["C", 0.5015, 0.3315, 0.0136], ["C", 0.6687, 0.665, 0.0138], ["C", 0.8339, 0.9981, 0.0151], ["C", 0.6676, 0.1636, 0.0149], ["C", 0.8339, 0.4984, 0.0149], ["C", 0.0025, 0.8325, 0.0138], ["C", 0.0002, 0.3299, 0.0139], ["Si", 0.1677, 0.6671, 0.0584], ["Si", 0.3338, 0.0002, 0.0583], ["Si", 0.1668, 0.1661, 0.0583], ["Si", 0.3337, 0.4995, 0.0585], ["Si", 0.5002, 0.8333, 0.0575], ["Si", 0.5001, 0.3329, 0.0579], ["Si", 0.6671, 0.6664, 0.0578], ["Si", 0.8332, 0.9997, 0.0583], ["Si", 0.6665, 0.1656, 0.0583], ["Si", 0.8329, 0.4996, 0.0585], ["Si", 0.0004, 0.8333, 0.058], ["Si", 0.9996, 0.3321, 0.0582], ["C", 0.1667, 0.5, 0.0729], ["C", 0.3333, 0.8333, 0.0729], ["C", 0.1667, 1.0, 0.0729], ["C", 0.3333, 0.3333, 0.0729], ["C", 0.5, 0.6667, 0.0729], ["C", 0.5, 0.1667, 0.0729], ["C", 0.6667, 0.5, 0.0729], ["C", 0.8333, 0.8333, 0.0729], ["C", 0.6667, 1.0, 0.0729], ["C", 0.8333, 0.3333, 0.0729], ["C", 0.0, 0.6667, 0.0729], ["C", 0.0, 0.1667, 0.0729], ["Si", 0.1667, 0.5, 0.1168], ["Si", 0.3333, 0.8333, 0.1168], ["Si", 0.1667, 1.0, 0.1168], ["Si", 0.3333, 0.3333, 0.1168], ["Si", 0.5, 0.6667, 0.1168], ["Si", 0.5, 0.1667, 0.1168], ["Si", 0.6667, 0.5, 0.1168], ["Si", 0.8333, 0.8333, 0.1168], ["Si", 0.6667, 1.0, 0.1168], ["Si", 0.8333, 0.3333, 0.1168], ["Si", 0.0, 0.6667, 0.1168], ["Si", 0.0, 0.1667, 0.1168], ["C", 0.1667, 0.6667, 0.1314], ["C", 0.3333, 0.0, 0.1314], ["C", 0.1667, 0.1667, 0.1314], ["C", 0.3333, 0.5, 0.1314], ["C", 0.5, 0.8333, 0.1314], ["C", 0.5, 0.3333, 0.1314], ["C", 0.6667, 0.6667, 0.1314], ["C", 0.8333, 0.0, 0.1314], ["C", 0.6667, 0.1667, 0.1314], ["C", 0.8333, 0.5, 0.1314], ["C", 0.0, 0.8333, 0.1314], ["C", 0.0, 0.3333, 0.1314], ["Si", 0.1667, 0.6667, 0.1752], ["Si", 0.3333, 0.0, 0.1752], ["Si", 0.1667, 0.1667, 0.1752], ["Si", 0.3333, 0.5, 0.1752], ["Si", 0.5, 0.8333, 0.1752], ["Si", 0.5, 0.3333, 0.1752], ["Si", 0.6667, 0.6667, 0.1752], ["Si", 0.8333, 0.0, 0.1752], ["Si", 0.6667, 0.1667, 0.1752], ["Si", 0.8333, 0.5, 0.1752], ["Si", 0.0, 0.8333, 0.1752], ["Si", 0.0, 0.3333, 0.1752], ["C", 1.0, 0.5, 0.1896], ["C", 0.1667, 0.8333, 0.1896], ["C", 0.0, 0.0, 0.1896], ["C", 0.1667, 0.3333, 0.1896], ["C", 0.3333, 0.6667, 0.1896], ["C", 0.3333, 0.1667, 0.1896], ["C", 0.5, 0.5, 0.1896], ["C", 0.6667, 0.8333, 0.1896], ["C", 0.5, 1.0, 0.1896], ["C", 0.6667, 0.3333, 0.1896], ["C", 0.8333, 0.6667, 0.1896], ["C", 0.8333, 0.1667, 0.1896], ["Si", 1.0, 0.5, 0.2336], ["Si", 0.1667, 0.8333, 0.2336], ["Si", 0.0, 0.0, 0.2336], ["Si", 0.1667, 0.3333, 0.2336], ["Si", 0.3333, 0.6667, 0.2336], ["Si", 0.3333, 0.1667, 0.2336], ["Si", 0.5, 0.5, 0.2336], ["Si", 0.6667, 0.8333, 0.2336], ["Si", 0.5, 1.0, 0.2336], ["Si", 0.6667, 0.3333, 0.2336], ["Si", 0.8333, 0.6667, 0.2336], ["Si", 0.8333, 0.1667, 0.2336], ["C", 0.1667, 0.6667, 0.2482], ["C", 0.3333, 0.0, 0.2482], ["C", 0.1667, 0.1667, 0.2482], ["C", 0.3333, 0.5, 0.2482], ["C", 0.5, 0.8333, 0.2482], ["C", 0.5, 0.3333, 0.2482], ["C", 0.6667, 0.6667, 0.2482], ["C", 0.8333, 0.0, 0.2482], ["C", 0.6667, 0.1667, 0.2482], ["C", 0.8333, 0.5, 0.2482], ["C", 0.0, 0.8333, 0.2482], ["C", 0.0, 0.3333, 0.2482], ["H", 0.1667, 0.6667, 0.273], ["H", 0.3333, 0.0, 0.273], ["H", 0.1667, 0.1667, 0.273], ["H", 0.3333, 0.5, 0.273], ["H", 0.5, 0.8333, 0.273], ["H", 0.5, 0.3333, 0.273], ["H", 0.6667, 0.6667, 0.273], ["H", 0.8333, 0.0, 0.273], ["H", 0.6667, 0.1667, 0.273], ["H", 0.8333, 0.5, 0.273], ["H", 0.0, 0.8333, 0.273], ["H", 0.0, 0.3333, 0.273], ["O", 0.0258, 0.5165, 0.6747], ["O", 0.8235, 0.3355, 0.7223], ["O", 0.3573, 0.8506, 0.9082], ["Ti", 0.5284, 0.9, 0.8856], ["Ti", 0.3271, 0.0307, 0.7503], ["Hf", 0.0154, 0.3423, 0.702], ["O", 0.1208, 0.068, 0.844], ["O", 0.5203, 0.7295, 0.7293], ["O", 0.8073, 0.8535, 0.844], ["O", 0.5137, 0.1618, 0.7259], ["O", 0.22, 0.0621, 0.7844], ["O", 0.0213, 0.4284, 0.8011], ["O", 0.835, 0.3236, 0.9111], ["O", 0.7887, 0.3862, 0.852], ["O", 0.4183, 0.4726, 0.7234], ["O", 0.1516, 0.3839, 0.9008], ["Ti", 0.9877, 0.8705, 0.7074], ["Hf", 0.9913, 0.4031, 0.8803], ["O", 0.0105, 0.511, 0.9637], ["O", 0.3194, 0.635, 0.9608], ["O", 0.7817, 0.4553, 0.7809], ["Hf", 0.9818, 0.8903, 0.8725], ["O", 0.8469, 0.6624, 0.9617], ["Hf", 0.8323, 0.0575, 0.8267], ["O", 0.6637, 0.4762, 0.9097], ["Hf", 0.4858, 0.8639, 0.806], ["Ti", 0.5056, 0.8571, 0.7022], ["O", 0.0193, 0.0073, 0.7366], ["Hf", 0.1677, 0.7136, 0.7059], ["O", 0.1129, 0.5988, 0.9085], ["Ti", 0.6644, 0.1781, 0.7015], ["O", 0.3333, 0.1762, 0.6724], ["O", 0.3505, 0.3074, 0.9013], ["O", 0.1778, 0.3275, 0.9626], ["Hf", 0.4552, 0.3105, 0.7048], ["O", 0.3378, 0.6806, 0.7799], ["Ti", 0.8133, 0.6416, 0.92], ["O", 0.6743, 0.9133, 0.7854], ["O", 0.9567, 0.2273, 0.8549], ["Ti", 0.8157, 0.4895, 0.7403], ["O", 0.5994, 0.5302, 0.8539], ["O", 0.7517, 0.1745, 0.8059], ["Hf", 0.1749, 0.2366, 0.873], ["O", 0.7966, 0.8045, 0.7282], ["O", 0.515, 0.487, 0.6711], ["Hf", 0.2783, 0.0185, 0.8261], ["Hf", 0.2307, 0.5146, 0.8154], ["O", 0.6292, 0.8035, 0.6734], ["O", 0.3659, 0.8539, 0.7257], ["Hf", 0.3455, 0.0317, 0.9293], ["O", 0.3066, 0.196, 0.7373], ["O", 0.6817, 0.3194, 0.9629], ["O", 0.5306, 0.0126, 0.6727], ["O", 0.6589, 0.4826, 0.7232], ["Hf", 0.1836, 0.7619, 0.8746], ["O", 0.9856, 0.2119, 0.7374], ["O", 0.9969, 0.0641, 0.8975], ["O", 0.1717, 0.5305, 0.7252], ["O", 0.5201, 0.7264, 0.8881], ["O", 0.251, 0.3708, 0.8376], ["O", 0.152, 0.3274, 0.6737], ["O", 0.1717, 0.9025, 0.7275], ["O", 0.8369, 0.1987, 0.6736], ["Ti", 0.336, 0.5612, 0.7465], ["Hf", 0.5923, 0.3472, 0.872], ["O", 0.9702, 0.6551, 0.7263], ["O", 0.1899, 0.8368, 0.9613], ["O", 0.6809, 0.0177, 0.9099], ["Hf", 0.8389, 0.9818, 0.9332], ["O", 0.4891, 0.4966, 0.9617], ["O", 0.2514, 0.4048, 0.774], ["O", 0.3359, 0.7106, 0.6745], ["Hf", 0.8188, 0.99, 0.7497], ["Hf", 0.3266, 0.4332, 0.9325], ["O", 0.6253, 0.9466, 0.8459], ["O", 0.8184, 0.1464, 0.9613], ["O", 0.3655, 0.883, 0.846], ["O", 0.6777, 0.0214, 0.7211], ["O", 0.1437, 0.5745, 0.8516], ["Ti", 0.1678, 0.6584, 0.9465], ["O", 0.8205, 0.6933, 0.6755], ["O", 0.6825, 0.8388, 0.9615], ["O", 0.3964, 0.9792, 0.7869], ["Ti", 0.6909, 0.1964, 0.9348], ["O", 0.9995, 0.9879, 0.6748], ["O", 0.9906, 0.0013, 0.9625], ["Ti", 0.6086, 0.6997, 0.8531], ["O", 0.3252, 0.1524, 0.9616], ["O", 0.1361, 0.8217, 0.6722], ["Hf", 0.1426, 0.186, 0.7646], ["O", 0.502, 0.0231, 0.9605], ["O", 0.5331, 0.1686, 0.9062], ["Hf", 0.6285, 0.6462, 0.7041], ["O", 0.9571, 0.6933, 0.8898], ["O", 0.8012, 0.7999, 0.9069], ["O", 0.1915, 0.9545, 0.896], ["O", 0.4592, 0.672, 0.827], ["O", 0.6366, 0.3051, 0.6737], ["Ti", 0.8368, 0.3657, 0.8103], ["O", 0.0989, 0.8281, 0.8407], ["O", 0.9543, 0.0759, 0.7895], ["O", 0.4335, 0.1967, 0.8456]]}, "definitions": "The barrier for holes is the channel's valence edge less the insulator's, and that for electrons is the insulator's conduction edge less the channel's. By our own rule, the glass's valence edge passes over one filled level for every 20 anions, which in oxides usually puts it 0.2 to 0.7 eV under the highest, and with nitrogen can put it further. Its conduction edge passes over up to as many empty levels that are spread over fewer than ten atoms.", "run_times": ["r²SCAN and HSE06 on the channel's crystal (8 atoms): 8 s on 16 vCPUs (Intel Xeon).", "melt, quench and vibrations of the glass with PET-MAD, 6 runs (105 atoms): 1,919 to 3,175 s each on 4 vCPUs (AMD EPYC).", "r²SCAN relaxation of the glass in the DFT code, 6 runs (105 atoms): 136 to 359 s each on 16 vCPUs (AMD EPYC).", "levels of the glass in the DFT code, once with HSE06 and twice with dielectric-dependent PBE0, 6 runs (105 atoms): 445 to 846 s each on 16 vCPUs (AMD EPYC, Intel Xeon).", "melt and quench of the insulator on the channel with PET-MAD, 10 runs (270 atoms): 903 to 2,953 s each on 16 vCPUs (AMD EPYC, Intel Xeon).", "r²SCAN relaxation of the stack in the DFT code, 10 runs (366 atoms): 216 to 554 s each on 16 vCPUs (AMD EPYC, Intel Xeon)."]}